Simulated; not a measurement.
{"formula": "K3Li2Ba3Al4O2(BO3)6F", "space_group": "P-62c", "property": "electric field gradients and quadrupole couplings", "method": {"name": "r²SCAN", "program": "dft", "known_error": "In our tests on 74 crystals, 83 quadrupole couplings of various elements lay typically 10% from the measured ones, and within 25% four times in five, though small ones can be far off."}, "notes": ["The gradients are for atoms at rest. Vzz is the tensor's principal value of largest size. A coupling is the size of eQVzz/h, for the isotope's tabulated quadrupole moment Q (Stone, IAEA, INDC(NDS)-0833, 2021). A site's number counts its element's sites in the structure's order.", "The remaining notes are on the crystal's structure and ground state.", "The gap in r²SCAN is typically 20 to 30% too narrow, by our tests."], "caution": "Some of these results are doubtful; see the notes after them.", "values": {"sites": {"K": {"Vzz_1e21_V_per_m2": 1.71, "asymmetry": 0.92, "isotope": "39K", "quadrupole_coupling_size_MHz": 2.49, "highest_NQR_line_MHz": 1.41}, "Li": {"Vzz_1e21_V_per_m2": 0.048, "asymmetry": 0.0, "isotope": "7Li", "quadrupole_coupling_size_MHz": 0.046, "highest_NQR_line_MHz": 0.023}, "Ba": {"Vzz_1e21_V_per_m2": -12.1, "asymmetry": 0.98, "isotope": "137Ba", "quadrupole_coupling_size_MHz": 69.0, "highest_NQR_line_MHz": 39.7}, "Al1": {"Vzz_1e21_V_per_m2": -1.23, "asymmetry": 0.0, "Vzz_axis": "along c (towards a neighbouring O)", "isotope": "27Al", "quadrupole_coupling_size_MHz": 4.37, "highest_NQR_line_MHz": 1.31}, "Al2": {"Vzz_1e21_V_per_m2": -1.01, "asymmetry": 0.0, "Vzz_axis": "along c (towards a neighbouring O)", "isotope": "27Al", "quadrupole_coupling_size_MHz": 3.58, "highest_NQR_line_MHz": 1.07}, "B": {"Vzz_1e21_V_per_m2": 2.59, "asymmetry": 0.4, "isotope": "11B", "quadrupole_coupling_size_MHz": 2.54, "highest_NQR_line_MHz": 1.3}, "O1": {"Vzz_1e21_V_per_m2": 3.51, "asymmetry": 0.0, "isotope": "17O", "quadrupole_coupling_size_MHz": 2.17, "highest_NQR_line_MHz": 0.652}, "O2": {"Vzz_1e21_V_per_m2": -6.68, "asymmetry": 0.33, "isotope": "17O", "quadrupole_coupling_size_MHz": 4.14, "highest_NQR_line_MHz": 1.22}, "O3": {"Vzz_1e21_V_per_m2": 6.52, "asymmetry": 0.69, "isotope": "17O", "quadrupole_coupling_size_MHz": 4.04, "highest_NQR_line_MHz": 1.12}, "O4": {"Vzz_1e21_V_per_m2": 6.77, "asymmetry": 0.8, "isotope": "17O", "quadrupole_coupling_size_MHz": 4.19, "highest_NQR_line_MHz": 1.14}, "F": {"Vzz_1e21_V_per_m2": 0.85, "asymmetry": 0.0}}}, "structure": {"cell": {"a": 8.756, "c": 16.467}, "sites": [["K", "6g", 0.2943, 0, 0], ["Li", "4e", 0, 0, 0.1109], ["Ba", "6h", 0.0115, 0.3155, 0.25], ["Al", "4f", "1/3", "2/3", 0.1036], ["Al", "4f", "1/3", "2/3", 0.6044], ["B", "12i", 0.0058, 0.6566, 0.641], ["O", "4f", "1/3", "2/3", 0.5002], ["O", "12i", 0.0646, 0.8302, 0.6441], ["O", "12i", 0.1169, 0.585, 0.6409], ["O", "12i", 0.1746, 0.7114, 0.1432], ["F", "2a", 0, 0, 0]], "relaxed_in": "r²SCAN", "starting_structure": "a calculated one from the Materials Project"}, "ground_state": {"method": "r²SCAN", "program": "dft", "energy_above_hull_meV_per_atom": 4, "magnetic_order": "none"}, "notes_on_the_results": {"notes": ["By Löwdin's projections, Al1's p orbital along the axis of Vzz holds 0.41 electrons, and the two across it 0.41 each on average; Al2's p orbital along the axis of Vzz holds 0.40 electrons, and the two across it 0.40 each on average. These counts move charge from anions to cations, so they compare only between sites with like neighbours, and to about 0.03 electron. In our tests an imbalance of under 0.2 electron followed the gradient poorly.", "Where the asymmetry is near 1, Vzz's sign and axis say little."]}, "run_times": {"this_property": ["r²SCAN single point with electric field gradients (78 atoms, 75 k-points): 42 s on 16 vCPUs (AMD EPYC).", "r²SCAN single point (78 atoms, 75 k-points): 66 s on 16 vCPUs (AMD EPYC).", "Together these used 29 vCPU-minutes."]}}